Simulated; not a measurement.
{"formula": "NaMgAs", "space_group": "P4/nmm", "property": "elastic stiffness", "method": {"name": "r²SCAN, from the stresses under strains of about 1% with the atoms relaxed, at 0 K", "program": "dft", "known_error": "In our tests of r²SCAN on semiconductors and insulators without moments, the bulk modulus was typically 6% from the measured one (167 crystals), and the shear modulus 4%, mostly too high (57)."}, "notes": ["The constants are the independent ones, in Voigt's notation, with x along a and y in the plane of a and b.", "The first three moduli are a polycrystal's, as Hill's means of Reuss's and Voigt's bounds, and they give the sound speeds and the Debye temperature. The hydrostatic bulk modulus is a single crystal's, in the limit of zero pressure. The minimum conductivity is Cahill's estimate of what vibrations alone would carry in the same solid fully disordered, at high temperature, and isn't the crystal's.", "An elastically stable crystal can still have unstable vibrations.", "The remaining notes are on the crystal's structure and ground state.", "The gap in r²SCAN is typically 20 to 30% too narrow, by our tests."], "structure": {"origin_choice": 2, "cell": {"a": 4.393, "c": 7.111}, "sites": [["Na", "2c", 0.25, 0.25, 0.3674], ["Mg", "2a", 0.75, 0.25, 0], ["As", "2c", 0.25, 0.25, 0.7843]], "relaxed_in": "r²SCAN", "starting_structure": "a measured one from the Crystallography Open Database"}, "values": {"bulk_modulus_GPa": 36.6, "shear_modulus_GPa": 22.7, "young_modulus_GPa": 56.5, "poisson_ratio": 0.24, "elastically_stable": true, "elastic_constants_GPa": {"C11": 84.4, "C12": 5.0, "C13": 20.4, "C33": 69.0, "C44": 16.9, "C66": 21.6}, "density_g_per_cm3": 2.96, "hydrostatic_bulk_modulus_GPa": 36.6, "bulk_modulus_bounds_GPa": [36.6, 36.6], "shear_modulus_bounds_GPa": [21.6, 23.9], "universal_anisotropy_index": 0.53, "bulk_over_shear_modulus": 1.61, "young_moduli_along_x_y_z_GPa": [78.4, 78.4, 59.7], "linear_compressibilities_along_x_y_z_per_TPa": [9.11, 9.11, 9.11], "longitudinal_sound_speed_km_per_s": 4.76, "transverse_sound_speed_km_per_s": 2.77, "mean_sound_speed_km_per_s": 3.08, "debye_temperature_K": 323, "minimum_lattice_thermal_conductivity_W_per_m_K": 0.71}, "ground_state": {"method": "r²SCAN", "program": "dft", "energy_above_hull_meV_per_atom": 0, "magnetic_order": "none"}, "run_times": {"this_property": ["r²SCAN relaxation in a fixed cell for the elastic constants, 5 runs (6 atoms, 128 k-points): from 5 s (1 step) to 13 s (4 steps) on 4 vCPUs (AMD EPYC), summing to 47 s."]}}